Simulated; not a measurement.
{"formula": "BaTb2O4", "space_group": "Pnma", "property": "dielectric response", "method": {"name": "r²SCAN perturbation theory, at 0 K", "program": "our DFT code", "known_error": "In our tests against measurements, in r²SCAN, electronic permittivities of main-group and closed-shell compounds were typically 4% too high (65 crystals), and static ones under 20 were 4% off (85, mostly measured at room temperature); in oxides with 4f in the core, three electronic ones were within 7% and four static ones under 30 were 1 to 22% off."}, "notes": ["The indices and the reflectance, at normal incidence, hold well below the gap and above the vibrations, and the polarisability is by Clausius and Mossotti's relation. A single permittivity is a mean over directions, and the single index and the reflectance follow from the mean electronic permittivity. The principal indices are listed lowest first, and the birefringence is their spread.", "Tensors have x along a and y in the plane of a and b, and a Born tensor is that of the atom at its site's listed position, with a row for each direction of the field. An element's sites are numbered in the structure's order.", "The listed frequencies are harmonic, at Γ and transverse, with each degenerate set given once. Stability away from Γ wasn't calculated.", "The remaining notes are on the crystal's structure and ground state.", "Tb is calculated as trivalent, with its 4f electrons held in the core, so their moment and levels are left out. Its PAW file is pslibrary's, regenerated with an added f projector that was set by agreement with VASP.", "Tb's filled 4f level can really lie above the anions' bands, and narrow the gap greatly.", "The gap in r²SCAN is usually too narrow, unless a real 4f level lies inside it."], "caution": "The crystal's structure or ground state is in some doubt; see the notes after the results.", "values": {"static_permittivity": 18.7, "electronic_permittivity": 4.07, "ionic_permittivity": 14.7, "refractive_index": 2.02, "principal_refractive_indices": [2.004, 2.013, 2.038], "birefringence": 0.034, "reflectance_below_the_gap": 0.114, "electronic_polarisability_Å3_per_formula_unit": 13.3, "static_permittivity_tensor": [[18.3, 0, 0], [0, 19.9, 0], [0, 0, 18.0]], "electronic_permittivity_tensor": [[4.01, 0, 0], [0, 4.15, 0], [0, 0, 4.05]], "born_charges_e": [{"site": "Ba", "mean": 2.68, "tensor": [[2.89, 0, 0.1], [0, 2.56, 0], [0.07, 0, 2.58]]}, {"site": "Tb1", "mean": 3.88, "tensor": [[3.56, 0, -0.15], [0, 4.05, 0], [-0.14, 0, 4.03]]}, {"site": "Tb2", "mean": 3.83, "tensor": [[3.64, 0, -0.23], [0, 4.21, 0], [-0.15, 0, 3.63]]}, {"site": "O1", "mean": -2.61, "tensor": [[-2.51, 0, -0.12], [0, -2.77, 0], [0.03, 0, -2.54]]}, {"site": "O2", "mean": -2.6, "tensor": [[-2.97, 0, -0.09], [0, -2.72, 0], [-0.08, 0, -2.1]]}, {"site": "O3", "mean": -2.59, "tensor": [[-2.44, 0, 0.1], [0, -2.76, 0], [0.1, 0, -2.57]]}, {"site": "O4", "mean": -2.59, "tensor": [[-2.16, 0, 0.31], [0, -2.57, 0], [0.44, 0, -3.04]]}], "infrared_active_frequencies_cm-1": [66, 68, 73, 75, 86, 97, 119, 123, 139, 143, 169, 172, 204, 224, 240, 243, 256, 272, 273, 278, 323, 339, 354, 374, 383, 415, 452, 460, 532, 534, 566, 570], "permittivity_that_each_adds": [0.07, 0.0, 0.05, 0.21, 0.02, 0.0, 0.11, 0.66, 0.36, 1.03, 0.02, 0.03, 0.03, 0.62, 0.14, 5.08, 3.15, 2.42, 0.0, 0.01, 0.01, 0.0, 0.0, 0.38, 0.07, 0.16, 0.01, 0.01, 0.0, 0.0, 0.0, 0.01], "other_optical_frequencies_cm-1": [50, 61, 67, 67, 67, 75, 78, 83, 90, 90, 94, 100, 100, 111, 127, 153, 158, 166, 167, 182, 185, 203, 230, 257, 264, 267, 281, 289, 304, 311, 315, 316, 327, 336, 351, 366, 368, 372, 384, 385, 386, 402, 418, 422, 469, 473, 539, 572, 576], "highest_polar_longitudinal_frequency_cm-1": 579}, "structure": {"cell": {"a": 10.44, "b": 3.476, "c": 12.169}, "sites": [["Ba", "4c", 0.2473, 0.25, 0.1487], ["Tb", "4c", 0.0749, 0.25, 0.3889], ["Tb", "4c", 0.0775, 0.25, 0.8904], ["O", "4c", 0.0706, 0.25, 0.5747], ["O", "4c", 0.29, 0.25, 0.8391], ["O", "4c", 0.3831, 0.25, 0.5183], ["O", "4c", 0.482, 0.25, 0.2827]], "relaxed_in": "r²SCAN", "starting_structure": "a calculated one from the Materials Project"}, "ground_state": {"method": "r²SCAN", "program": "our DFT code", "energy_above_hull_meV_per_atom": 0, "magnetic_order_without_4f_moments": "none"}, "notes_on_the_results": {"notes": ["Of the 14.7 that the ions add to the mean permittivity, 5.08 comes from the vibration at 243 cm⁻¹ (kinetic energy 88% O and 11% Tb), 3.15 from that at 256 cm⁻¹ (81% O and 19% Tb) and 2.42 from that at 272 cm⁻¹ (89% O and 11% Tb). The lowest vibration that adds 0.1 or more is at 75 cm⁻¹ (65% Tb, 23% Ba and 13% O), and adds 0.21. The polar vibrations' mean frequency, weighted by what each adds and taken over inverse squares, is 202 cm⁻¹. That leaves out those under 73 cm⁻¹, which together add only 0.07.", "The lowest optical vibration's kinetic energy is 56% Tb and 39% Ba, and the highest one's 98% O.", "The structure's symmetry forbids piezoelectricity.", "The remaining notes are on the crystal's structure and ground state.", "Learned potentials relaxed some other structures of this formula and put them higher, and DFT didn't calculate them, so one may still be lower."]}, "run_times": {"this_property": ["Our DFT code, r²SCAN DFPT Γ-point phonons, permittivity and Born charges with their ground state (28 atoms, 24 k-points, 24-point k-mesh for the field's response in a reduced basis): 11 min on 16 vCPUs (AMD EPYC)."]}}